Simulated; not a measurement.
{"formula": "NaGa3O2F6", "space_group": "P-3m1", "property": "relaxed structure and formation energy", "method": {"name": "r²SCAN", "program": "dft", "known_error": "On oxides and halides in our tests, it missed measured formation enthalpies by 0.07 eV per atom and volumes by 1% on average. Its competing phases and elements may have used any of our builds. Put on one zero, their energies agreed within 0.13 meV per atom in nine of ten, but about one magnetic run in fifty ended in another state."}, "notes": ["A learned potential took the relaxation's first steps, and DFT finished it. No distortion of lower symmetry was looked for, except any that an order of spins or orbitals brings, so the crystal may be unstable against one.", "The hull is built from a list of measured and predicted phases of these elements, in the same method. Most of those were relaxed by a learned potential and then loosely by DFT, which in a few left the potential's cell as it was.", "The formation energy is relative to bcc Na, α-Ga, O₂ molecules and F₂ molecules.", "Our list of phases has no other structure of this formula, so none was compared.", "The gap of a halide in r²SCAN is typically 25 to 35% too narrow, by our tests."], "structure": {"cell": {"a": 5.802, "c": 5.154}, "sites": [["Na", "1a", 0, 0, 0], ["Ga", "3f", 0.5, 0, 0.5], ["O", "2d", "1/3", "2/3", 0.3307], ["F", "6i", 0.1715, 0.8285, 0.7108]], "relaxed_in": "r²SCAN", "before_relaxation": {"source": "a calculated one, made by putting other elements into a structure from the Materials Project or the Crystallography Open Database and relaxing it with the learned potential PET-OMat", "space_group": "P-3m1", "cell": {"a": 5.906, "c": 5.302}, "sites": [["Na", "1a", 0, 0, 0], ["Ga", "3f", 0.5, 0, 0.5], ["O", "2d", "1/3", "2/3", 0.335], ["F", "6i", 0.1715, 0.8285, 0.7103]]}}, "values": {"formation_energy_eV_per_atom": -2.675, "energy_above_hull_meV_per_atom": 39, "cohesive_energy_eV_per_atom": 4.39, "band_gap_eV": 4.98, "gap_is_direct": true, "least_direct_gap_eV": 4.98, "density_g_per_cm3": 4.18, "volume_Å3_per_atom": 12.52, "magnetic_order": "none", "dimensions_of_bonding": 3, "is_polar": false, "nearest_neighbours_Å": {"Ga–O": 1.89, "Ga–F": 1.98, "Na–F": 2.28}, "neighbours": {"Na": "6 F at 2.28 Å [NaF₆ octahedron, angles 82 to 98°]", "Ga": "2 O at 1.89 Å and 4 F at 1.98 Å [GaO₂F₄ octahedron, angles 82 to 98°]", "O": "3 Ga at 1.89 Å", "F": "2 Ga at 1.98 Å (94° apart) and 1 Na at 2.28 Å"}, "shortest_distances_of_other_pairs_Å": {"Ga–Ga": 2.9, "Na–Ga": 3.88}, "lowest_mixture_of_other_formulas": [{"formula": "NaGaF4", "space_group": "Pbcn", "share_of_atoms": 0.5, "formation_energy_eV_per_atom": -2.979, "structure_is_by_analogy": true}, {"formula": "Ga2O3", "space_group": "C2/m", "share_of_atoms": 0.278, "formation_energy_eV_per_atom": -2.087, "structure_is_from": "the Materials Project"}, {"formula": "GaF3", "space_group": "R-3c", "share_of_atoms": 0.222, "formation_energy_eV_per_atom": -2.903, "structure_is_from": "the Materials Project"}], "energy_above_that_mixture_meV_per_atom": 39}, "notes_on_the_results": {"notes": ["Through its 6 F, Na shares corners with 12 Ga. Through its 2 O and 4 F, Ga shares edges with 4 Ga, and corners with 4 Na.", "No moments survive from a start with parallel spins.", "The band gap is direct, at Γ."]}, "run_times": {"relaxation_and_ground_state": ["r²SCAN single point, 2 runs (12 atoms): 9 s (80 k-points, spin-polarised) and 14 s (336 k-points) on 4 vCPUs (Intel Xeon).", "r²SCAN relaxation (12 atoms, 80 k-points, 4 steps): 8 s on 4 vCPUs (AMD EPYC).", "r²SCAN single point with band energies, 2 runs (12 atoms, 80 k-points): 7 s (bands at 9 k-points) and 12 s (bands at 52 k-points) on 4 vCPUs (Intel Xeon).", "Together these used 3.3 vCPU-minutes."]}}